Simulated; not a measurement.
{"series": "Core levels of the products of the adsorption of XeF2 on Si(111)", "what_changes": "how the surface is ended", "about": "These values are gathered from the members' own records, and the series may have further members that aren't given here. A pair of members is compared in the methods that have both. The methods disagree on it if two put it in opposite orders, each by more than any stated margin, and it's otherwise too close to tell if one is within that margin. Signs are counted likewise. A percentage is null where the mean size is within the margin. Agreement between methods doesn't show that they're right.", "quantities": [{"quantity": "F 1s binding energy from the clean face's vacuum level, in eV", "methods_and_checks": ["Plane-wave PAW DFT in VASP 6.6.1, as the difference of total energies with and without a core hole, corrected on a surface for the hole's periodic images. Each functional takes the same structure, which r²SCAN+rVV10 in our DFT code relaxed, mostly from a learned potential's proposal. Each element's binding energies are tied to one measured line, so the functionals' agreement on their size shows little, and it's their changes between members that test them. The runs have a frozen core, and on our test molecules r²SCAN's 2p shifts of Al, Si, P and S were on average 6 to 7% larger than all-electron PySCF's, by up to 0.6 eV, and some metals' were off by as large a share or more. A small shift whose initial- and final-state parts nearly cancel can be off by a larger one. A member with unlike atoms of an element gives the sort that its note names. Unless the quantity names an element, that atom can be of another element from one member to the next, as the one that binds comes first. Outside metals each face has its own zero, its vacuum level, so a change of binding energy between faces includes that of their potentials, and spectra wouldn't show it as it stands. Members can differ in their site and coverage, and their own records have the known errors."], "members": [{"member": "Si(111), with one CH₃ on each top Si atom", "note": "1s of F, bonded to Si of the surface; its sort is unchecked against measurements", "r²SCAN": 689.49, "HSE06": 689.39, "PBEsol": 689.41}, {"member": "Si(111), with one Cl on each top Si atom", "note": "1s of F, bonded to Si of the surface; the mean of 1 at 690.42 and 1 at 691.60 in r²SCAN; its sort is unchecked against measurements", "r²SCAN": 691.01, "HSE06": 690.95, "PBEsol": 690.91}, {"member": "Si(111), with one H on each top Si atom", "note": "1s of F, bonded to Si of the surface; its sort is unchecked against measurements", "r²SCAN": 690.72, "HSE06": 690.61, "PBEsol": 690.65}], "agreement": {"margin": 0.1, "all methods": {"on_each_member's_sign": {"agree": 3, "disagree": 0}, "on_each_pair's_order": {"agree": 3, "disagree": 0}}, "HSE06 against r²SCAN": {"on_each_member's_sign": {"agree": 3, "disagree": 0}, "on_each_pair's_order": {"agree": 3, "disagree": 0}, "mean_difference": -0.09, "mean_absolute_difference_as_percent_of_the_mean_size": 0.0, "mean_absolute_difference_in_changes_between_members_as_percent_of_their_mean_size": 3.3}, "PBEsol against r²SCAN": {"on_each_member's_sign": {"agree": 3, "disagree": 0}, "on_each_pair's_order": {"agree": 3, "disagree": 0}, "mean_difference": -0.0833, "mean_absolute_difference_as_percent_of_the_mean_size": 0.0, "mean_absolute_difference_in_changes_between_members_as_percent_of_their_mean_size": 2.0}}}, {"quantity": "shift from free XeF2's F bonded to Xe, in eV", "methods_and_checks": ["Plane-wave PAW DFT in VASP 6.6.1, as the difference of total energies with and without a core hole, corrected on a surface for the hole's periodic images. Each functional takes the same structure, which r²SCAN+rVV10 in our DFT code relaxed, mostly from a learned potential's proposal. Each element's binding energies are tied to one measured line, so the functionals' agreement on their size shows little, and it's their changes between members that test them. The runs have a frozen core, and on our test molecules r²SCAN's 2p shifts of Al, Si, P and S were on average 6 to 7% larger than all-electron PySCF's, by up to 0.6 eV, and some metals' were off by as large a share or more. A small shift whose initial- and final-state parts nearly cancel can be off by a larger one. A member with unlike atoms of an element gives the sort that its note names. Unless the quantity names an element, that atom can be of another element from one member to the next, as the one that binds comes first. Outside metals each face has its own zero, its vacuum level, so a change of binding energy between faces includes that of their potentials, and spectra wouldn't show it as it stands. Members can differ in their site and coverage, and their own records have the known errors."], "members": [{"member": "Si(111), with one CH₃ on each top Si atom", "note": "1s of F, bonded to Si of the surface; counted from free XeF2's F bonded to Xe; its sort is unchecked against measurements", "r²SCAN": -1.86, "HSE06": -1.83, "PBEsol": -2.05}, {"member": "Si(111), with one Cl on each top Si atom", "note": "1s of F, bonded to Si of the surface; the mean of 1 at -0.92 and 1 at 0.25 in r²SCAN; counted from free XeF2's F bonded to Xe; its sort is unchecked against measurements", "r²SCAN": -0.34, "HSE06": -0.27, "PBEsol": -0.55}, {"member": "Si(111), with one H on each top Si atom", "note": "1s of F, bonded to Si of the surface; counted from free XeF2's F bonded to Xe; its sort is unchecked against measurements", "r²SCAN": -0.63, "HSE06": -0.61, "PBEsol": -0.82}], "agreement": {"margin": 0.1, "all methods": {"on_each_member's_sign": {"agree": 3, "disagree": 0}, "on_each_pair's_order": {"agree": 3, "disagree": 0}}, "HSE06 against r²SCAN": {"on_each_member's_sign": {"agree": 3, "disagree": 0}, "on_each_pair's_order": {"agree": 3, "disagree": 0}, "mean_difference": 0.04, "mean_absolute_difference_as_percent_of_the_mean_size": 4.2, "mean_absolute_difference_in_changes_between_members_as_percent_of_their_mean_size": 3.3}, "PBEsol against r²SCAN": {"on_each_member's_sign": {"agree": 3, "disagree": 0}, "on_each_pair's_order": {"agree": 3, "disagree": 0}, "mean_difference": -0.197, "mean_absolute_difference_as_percent_of_the_mean_size": 20.8, "mean_absolute_difference_in_changes_between_members_as_percent_of_their_mean_size": 1.3}}}, {"quantity": "Xe 3d5/2 binding energy from the clean face's vacuum level, in eV", "methods_and_checks": ["Plane-wave PAW DFT in VASP 6.6.1, as the difference of total energies with and without a core hole, corrected on a surface for the hole's periodic images. Each functional takes the same structure, which r²SCAN+rVV10 in our DFT code relaxed, mostly from a learned potential's proposal. Each element's binding energies are tied to one measured line, so the functionals' agreement on their size shows little, and it's their changes between members that test them. The runs have a frozen core, and on our test molecules r²SCAN's 2p shifts of Al, Si, P and S were on average 6 to 7% larger than all-electron PySCF's, by up to 0.6 eV, and some metals' were off by as large a share or more. A small shift whose initial- and final-state parts nearly cancel can be off by a larger one. A member with unlike atoms of an element gives the sort that its note names. Unless the quantity names an element, that atom can be of another element from one member to the next, as the one that binds comes first. Outside metals each face has its own zero, its vacuum level, so a change of binding energy between faces includes that of their potentials, and spectra wouldn't show it as it stands. Members can differ in their site and coverage, and their own records have the known errors."], "members": [{"member": "Si(111), with one CH₃ on each top Si atom", "note": "3d5/2 of Xe (which has no bond to the surface); its sort is unchecked against measurements", "r²SCAN": 675.32, "HSE06": 675.3, "PBEsol": 675.28}, {"member": "Si(111), with one Cl on each top Si atom", "note": "3d5/2 of Xe (which has no bond to the surface); its sort is unchecked against measurements", "r²SCAN": 675.11, "HSE06": 675.08, "PBEsol": 675.1}, {"member": "Si(111), with one H on each top Si atom", "note": "3d5/2 of Xe (which has no bond to the surface); its sort is unchecked against measurements", "r²SCAN": 675.15, "HSE06": 675.13, "PBEsol": 675.12}], "agreement": {"margin": 0.1, "all methods": {"on_each_member's_sign": {"agree": 3, "disagree": 0}, "on_each_pair's_order": {"agree": 2, "disagree": 0, "too_close_to_tell": 1}}, "HSE06 against r²SCAN": {"on_each_member's_sign": {"agree": 3, "disagree": 0}, "on_each_pair's_order": {"agree": 2, "disagree": 0, "too_close_to_tell": 1}, "mean_difference": -0.0233, "mean_absolute_difference_as_percent_of_the_mean_size": 0.0, "mean_absolute_difference_in_changes_between_members_as_percent_of_their_mean_size": 4.8}, "PBEsol against r²SCAN": {"on_each_member's_sign": {"agree": 3, "disagree": 0}, "on_each_pair's_order": {"agree": 2, "disagree": 0, "too_close_to_tell": 1}, "mean_difference": -0.0267, "mean_absolute_difference_as_percent_of_the_mean_size": 0.0, "mean_absolute_difference_in_changes_between_members_as_percent_of_their_mean_size": 14.3}}}, {"quantity": "shift from free XeF2's Xe bonded to 2 F, in eV", "methods_and_checks": ["Plane-wave PAW DFT in VASP 6.6.1, as the difference of total energies with and without a core hole, corrected on a surface for the hole's periodic images. Each functional takes the same structure, which r²SCAN+rVV10 in our DFT code relaxed, mostly from a learned potential's proposal. Each element's binding energies are tied to one measured line, so the functionals' agreement on their size shows little, and it's their changes between members that test them. The runs have a frozen core, and on our test molecules r²SCAN's 2p shifts of Al, Si, P and S were on average 6 to 7% larger than all-electron PySCF's, by up to 0.6 eV, and some metals' were off by as large a share or more. A small shift whose initial- and final-state parts nearly cancel can be off by a larger one. A member with unlike atoms of an element gives the sort that its note names. Unless the quantity names an element, that atom can be of another element from one member to the next, as the one that binds comes first. Outside metals each face has its own zero, its vacuum level, so a change of binding energy between faces includes that of their potentials, and spectra wouldn't show it as it stands. Members can differ in their site and coverage, and their own records have the known errors."], "members": [{"member": "Si(111), with one CH₃ on each top Si atom", "note": "3d5/2 of Xe (which has no bond to the surface); counted from free XeF2's Xe bonded to 2 F; its sort is unchecked against measurements", "r²SCAN": -4.3, "HSE06": -4.53, "PBEsol": -4.2}, {"member": "Si(111), with one Cl on each top Si atom", "note": "3d5/2 of Xe (which has no bond to the surface); counted from free XeF2's Xe bonded to 2 F; its sort is unchecked against measurements", "r²SCAN": -4.51, "HSE06": -4.75, "PBEsol": -4.38}, {"member": "Si(111), with one H on each top Si atom", "note": "3d5/2 of Xe (which has no bond to the surface); counted from free XeF2's Xe bonded to 2 F; its sort is unchecked against measurements", "r²SCAN": -4.47, "HSE06": -4.7, "PBEsol": -4.36}], "agreement": {"margin": 0.1, "all methods": {"on_each_member's_sign": {"agree": 3, "disagree": 0}, "on_each_pair's_order": {"agree": 2, "disagree": 0, "too_close_to_tell": 1}}, "HSE06 against r²SCAN": {"on_each_member's_sign": {"agree": 3, "disagree": 0}, "on_each_pair's_order": {"agree": 2, "disagree": 0, "too_close_to_tell": 1}, "mean_difference": -0.233, "mean_absolute_difference_as_percent_of_the_mean_size": 5.3, "mean_absolute_difference_in_changes_between_members_as_percent_of_their_mean_size": 4.8}, "PBEsol against r²SCAN": {"on_each_member's_sign": {"agree": 3, "disagree": 0}, "on_each_pair's_order": {"agree": 2, "disagree": 0, "too_close_to_tell": 1}, "mean_difference": 0.113, "mean_absolute_difference_as_percent_of_the_mean_size": 2.6, "mean_absolute_difference_in_changes_between_members_as_percent_of_their_mean_size": 14.3}}}, {"quantity": "shift from the substrate's own line, of a surface atom that the species has changed, in eV", "methods_and_checks": ["Plane-wave PAW DFT in VASP 6.6.1, as the difference of total energies with and without a core hole, corrected on a surface for the hole's periodic images. Each functional takes the same structure, which r²SCAN+rVV10 in our DFT code relaxed, mostly from a learned potential's proposal. Each element's binding energies are tied to one measured line, so the functionals' agreement on their size shows little, and it's their changes between members that test them. The runs have a frozen core, and on our test molecules r²SCAN's 2p shifts of Al, Si, P and S were on average 6 to 7% larger than all-electron PySCF's, by up to 0.6 eV, and some metals' were off by as large a share or more. A small shift whose initial- and final-state parts nearly cancel can be off by a larger one. A member with unlike atoms of an element gives the sort that its note names. Unless the quantity names an element, that atom can be of another element from one member to the next, as the one that binds comes first. Outside metals each face has its own zero, its vacuum level, so a change of binding energy between faces includes that of their potentials, and spectra wouldn't show it as it stands. Members can differ in their site and coverage, and their own records have the known errors."], "members": [{"member": "Si(111), with one CH₃ on each top Si atom", "note": "2p3/2 of surface Si bonded to 3 Si, and to F of the species; its sort is unchecked against measurements", "r²SCAN": 1.18, "HSE06": 1.18, "PBEsol": 1.05}, {"member": "Si(111), with one Cl on each top Si atom", "note": "2p3/2 of surface Si bonded to 3 Si, and to F of the species; the mean of 1 at 0.75 and 1 at 1.17 in r²SCAN; its sort is unchecked against measurements", "r²SCAN": 0.96, "HSE06": 0.95, "PBEsol": 0.86}, {"member": "Si(111), with one H on each top Si atom", "note": "2p3/2 of surface Si bonded to 3 Si, and to F of the species; its sort is unchecked against measurements", "r²SCAN": 1.22, "HSE06": 1.23, "PBEsol": 1.1}], "agreement": {"margin": 0.1, "all methods": {"on_each_member's_sign": {"agree": 3, "disagree": 0}, "on_each_pair's_order": {"agree": 2, "disagree": 0, "too_close_to_tell": 1}}, "HSE06 against r²SCAN": {"on_each_member's_sign": {"agree": 3, "disagree": 0}, "on_each_pair's_order": {"agree": 2, "disagree": 0, "too_close_to_tell": 1}, "mean_difference": 0.0, "mean_absolute_difference_as_percent_of_the_mean_size": 0.6, "mean_absolute_difference_in_changes_between_members_as_percent_of_their_mean_size": 7.7}, "PBEsol against r²SCAN": {"on_each_member's_sign": {"agree": 3, "disagree": 0}, "on_each_pair's_order": {"agree": 2, "disagree": 0, "too_close_to_tell": 1}, "mean_difference": -0.117, "mean_absolute_difference_as_percent_of_the_mean_size": 10.4, "mean_absolute_difference_in_changes_between_members_as_percent_of_their_mean_size": 11.5}}}]}